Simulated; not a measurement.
{"series": "Ions by the loss of vtms from MCp(vtms), in the gas", "what_changes": "the central atom, M", "about": "These values are gathered from the members' own records, and the series may have further members that aren't given here. A pair of members is compared in the methods that have both. The methods disagree on it if two put it in opposite orders, each by more than any stated margin, and it's otherwise too close to tell if one is within that margin. Signs are counted likewise. A percentage is null where the mean size is within the margin. Agreement between methods doesn't show that they're right.", "quantities": [{"quantity": "the threshold at 0 K of dissociative ionisation, in eV", "methods_and_checks": ["A threshold is the least energy that an electron has to bring for the parts at rest, with no barrier or resonance calculated, and a negative one means that the step gives out energy. Single points in PySCF, in a triple-zeta basis with diffuse functions (quadruple zeta for CCSD(T)), on ωB97X-D3(BJ) structures, with a shared spin–orbit shift and, unless the value is vertical, zero-point energy. A member may never have been made. Each ion has the lowest form that any start reached. Other isomers weren't searched for, and may lie lower. The check that follows covers only the members that are marked as within it. On 16 measured thresholds of dissociative ionisation (of halomethanes, three hydrides and three carbonyls), ωB97M-V is off by a mean of 0.25 eV (2.1%), which passes the limit of 3% that was set beforehand, as do its trends."], "members": [{"member": "e⁻ + CoCp(vtms) → CoCp⁺ + SiMe3(vinyl) + 2 e⁻", "note": "In the reference determinant of B2GP-PLYP-D3(BJ), CoCp(vtms) is a mixture of spins (⟨S²⟩ is 2.50, against 2.00 for a pure triplet), which makes B2GP-PLYP-D3(BJ) less sure. ", "ωB97M-V": 8.6, "PBE0-D3(BJ)": 8.68, "r²SCAN-D4": 9.07, "B2GP-PLYP-D3(BJ)": 8.56}, {"member": "e⁻ + RhCp(vtms) → RhCp⁺ + SiMe3(vinyl) + 2 e⁻", "note": "RhCp(vtms) has 1 further Rh–C contact at a bonding distance (2.47 Å) and 1 further Rh–H contact at a bonding distance (1.88 Å).", "ωB97M-V": 8.67, "PBE0-D3(BJ)": 8.84, "r²SCAN-D4": 9.01, "B2GP-PLYP-D3(BJ)": 9.12}, {"member": "e⁻ + IrCp(vtms) → IrCp⁺ + SiMe3(vinyl) + 2 e⁻", "note": "IrCp(vtms) has 1 further Ir–C contact at a bonding distance (2.43 Å) and 1 further Ir–H contact at a bonding distance (1.83 Å).", "ωB97M-V": 9.78, "PBE0-D3(BJ)": 9.99, "r²SCAN-D4": 10.06, "B2GP-PLYP-D3(BJ)": 10.1}], "agreement": {"margin": 0.05, "all methods": {"on_each_member's_sign": {"agree": 3, "disagree": 0}, "on_each_pair's_order": {"agree": 2, "disagree": 1}}, "PBE0-D3(BJ) against ωB97M-V": {"on_each_member's_sign": {"agree": 3, "disagree": 0}, "on_each_pair's_order": {"agree": 3, "disagree": 0}, "mean_difference": 0.153, "mean_absolute_difference_as_percent_of_the_mean_size": 1.7, "mean_absolute_difference_in_changes_between_members_as_percent_of_their_mean_size": 11.0}, "r²SCAN-D4 against ωB97M-V": {"on_each_member's_sign": {"agree": 3, "disagree": 0}, "on_each_pair's_order": {"agree": 2, "disagree": 1}, "mean_difference": 0.363, "mean_absolute_difference_as_percent_of_the_mean_size": 4.0, "mean_absolute_difference_in_changes_between_members_as_percent_of_their_mean_size": 16.1}, "B2GP-PLYP-D3(BJ) against ωB97M-V": {"on_each_member's_sign": {"agree": 3, "disagree": 0}, "on_each_pair's_order": {"agree": 3, "disagree": 0}, "mean_difference": 0.243, "mean_absolute_difference_as_percent_of_the_mean_size": 3.0, "mean_absolute_difference_in_changes_between_members_as_percent_of_their_mean_size": 41.5}}}, {"quantity": "the threshold at 0 K of dissociative attachment, with the electron on what remains, in eV", "methods_and_checks": ["A threshold is the least energy that an electron has to bring for the parts at rest, with no barrier or resonance calculated, and a negative one means that the step gives out energy. Single points in PySCF, in a triple-zeta basis with diffuse functions (quadruple zeta for CCSD(T)), on ωB97X-D3(BJ) structures, with a shared spin–orbit shift and, unless the value is vertical, zero-point energy. A member may never have been made. Each ion has the lowest form that any start reached. Other isomers weren't searched for, and may lie lower. Thresholds of attachment aren't checked against measurements."], "members": [{"member": "e⁻ + CoCp(vtms) → CoCp⁻ + SiMe3(vinyl)", "note": "In the reference determinant of B2GP-PLYP-D3(BJ), CoCp(vtms) is a mixture of spins (⟨S²⟩ is 2.50, against 2.00 for a pure triplet), which makes B2GP-PLYP-D3(BJ) less sure. Its own record has more doubts.", "ωB97M-V": 1.21, "PBE0-D3(BJ)": 1.23, "r²SCAN-D4": 1.35, "B2GP-PLYP-D3(BJ)": 0.72}, {"member": "e⁻ + RhCp(vtms) → RhCp⁻ + SiMe3(vinyl)", "note": "RhCp(vtms) has 1 further Rh–C contact at a bonding distance (2.47 Å) and 1 further Rh–H contact at a bonding distance (1.88 Å).", "ωB97M-V": 1.6, "PBE0-D3(BJ)": 1.67, "r²SCAN-D4": 1.75, "B2GP-PLYP-D3(BJ)": 2.07}, {"member": "e⁻ + IrCp(vtms) → IrCp⁻ + SiMe3(vinyl)", "note": "IrCp(vtms) has 1 further Ir–C contact at a bonding distance (2.43 Å) and 1 further Ir–H contact at a bonding distance (1.83 Å).", "ωB97M-V": 2.3, "PBE0-D3(BJ)": 2.44, "r²SCAN-D4": 2.26, "B2GP-PLYP-D3(BJ)": 2.61}], "agreement": {"margin": 0.05, "all methods": {"on_each_member's_sign": {"agree": 3, "disagree": 0}, "on_each_pair's_order": {"agree": 3, "disagree": 0}}, "PBE0-D3(BJ) against ωB97M-V": {"on_each_member's_sign": {"agree": 3, "disagree": 0}, "on_each_pair's_order": {"agree": 3, "disagree": 0}, "mean_difference": 0.0767, "mean_absolute_difference_as_percent_of_the_mean_size": 4.5, "mean_absolute_difference_in_changes_between_members_as_percent_of_their_mean_size": 11.0}, "r²SCAN-D4 against ωB97M-V": {"on_each_member's_sign": {"agree": 3, "disagree": 0}, "on_each_pair's_order": {"agree": 3, "disagree": 0}, "mean_difference": 0.0833, "mean_absolute_difference_as_percent_of_the_mean_size": 6.5, "mean_absolute_difference_in_changes_between_members_as_percent_of_their_mean_size": 17.4}, "B2GP-PLYP-D3(BJ) against ωB97M-V": {"on_each_member's_sign": {"agree": 3, "disagree": 0}, "on_each_pair's_order": {"agree": 3, "disagree": 0}, "mean_difference": 0.0967, "mean_absolute_difference_as_percent_of_the_mean_size": 24.9, "mean_absolute_difference_in_changes_between_members_as_percent_of_their_mean_size": 88.1}}}]}